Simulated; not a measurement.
{"reaction": "[RuO(H₂O)₅]²⁺ + HF ⇌ [RuF(OH)(H₂O)₄]²⁺ + H₂O", "what": "Exchange of hydroxide, oxide or water for HF, to give Ru(IV) with 1 × fluoride, at a net charge of +2", "ligand": {"name": "fluoride", "as_a_neutral_molecule": "HF", "SMILES_without_its_movable_protons,_and_with_its_donors_numbered": "[F-:1]"}, "about": "An equilibrium in water at 25 °C and infinite dilution, of the sort that decides what wet etches, cleans and polishes dissolve and keep in solution. A complex here has one central atom, and is given in its lowest form found, with whatever number of bound waters that has. Ions and ligands are crossed to fill series, so many of these species would really precipitate, polymerise or react further, or form too slowly to be seen, and none of that is considered.", "series": ["Exchange of hydroxide, oxide or water for HF, to give M(IV) with 1 × fluoride, at a net charge of +2", "Exchange of hydroxide, oxide or water for L, with a charge of 0, to give Ru(IV) with 1 × L, at a net charge of +2", "Exchange of hydroxide, oxide or water for HF, to give Ru(IV) with n × fluoride, at a net charge of +2", "Exchange of hydroxide, oxide or water for HF, to give Ru(IV) with 1 × fluoride, at a net charge of q"], "method": {"solvent": "There are two models of the water, both inside a continuum. The fuller one gives each solute 12 explicit outer waters, beyond any that are bound to its centre. The other has no outer waters. The continuum has no hydrogen bonds, and hydrates small or highly charged ions too weakly, so without outer waters a reaction that neutralises charge is often too favourable by many powers of ten.", "structures": "The learned potential OrbMol-v2, with a cheap continuum and corrections from DFT, searched the number of bound waters, the donors, the protons' places, the shape and the conformation. The lowest forms were then relaxed in B3LYP-D4 by PySCF, in C-PCM water with SMD's radii, with def2-SVP on H to F, def2-TZVP on heavier atoms (less the main groups' f functions), and diffuse functions on N, chalcogens and halogens. They were ranked by their free energy in ωB97M-V, the main method, less 8 kJ/mol for each bound water, which is our estimate of its gain from outer waters. The lowest was given outer waters, as were any close second and any likely form with one or two more bound waters, which may last only among outer ones. The lowest of those was then taken, by that method and the potential's vibrations, or by DFT's own where those were in doubt. It's used in every method. The model with no outer waters uses the form from which that cluster was begun, which needn't be its own lowest. Except under its clusters, a species is described below as it is with no outer waters.", "outer_waters": "The learned potential searched about 250 arrangements of the outer waters on that form, and B3LYP-D4 relaxed the whole of the likeliest cluster in which the solute keeps its protons and ligands. Its vibrations are from one-sided differences of DFT's forces, less the potential's estimate of their anharmonic error. A solute X has the chemical potential of X(H₂O)₁₂, less that of (H₂O)₁₂ at a twelfth of the liquid's concentration. One minimum so stands for the liquid's many arrangements. Bound waters may come off as it relaxes, which leaves more than 12 outer ones, and those further ones are subtracted at water's own chemical potential. The solute's conformation isn't searched again among the waters, so it may keep an inner hydrogen bond that they would really open. A free ligand, or an ion with only water's ligands, usually has the mean of two or three independent searches. Any CCSD(T) value with outer waters is ωB97M-V's, plus what CCSD(T) changes in the reaction without them, in which each proton is for this counted as H₃O⁺ less H₂O. There is none if a species has another form among the waters.", "free_energies": "All methods share the terms for nuclear motion: a rigid rotor with B3LYP-D4's unscaled harmonic vibrations, from differences of its forces, with Grimme's free-rotor entropy for modes under about 100 cm⁻¹. Small imaginary wavenumbers, which waters' nearly free turns often give, count as real. The terms include the spin's multiplicity and the symmetry number, which for a complex and its clusters is that of its donors on the nearest ideal polyhedron, halved if it's chiral and its ligand isn't. A linear complex has the whole molecule's, if that is larger. Other forms, conformers and orbital degeneracy aren't counted. Solutes are at 1 mol/L, and water is the pure liquid.", "energies": "Final energies are single points by PySCF, in the def2-TZVPD basis with density fitting, in SMD's continuum of water at 25 °C, with SMD18's radii for Br and I and at least 2 Å for each metal. Elements past Kr have def2's scalar-relativistic core potentials, and there is no other relativity, no spin–orbit coupling and no counterpoise correction. The second continuum is C-PCM, with 1.2 times the van der Waals radii (1.32 Å for H, and at least 2.4 Å for metals) and no surface tensions. The values in a vacuum are on the same structures. There most ions with two or more negative charges don't bind their last electrons, which only the basis holds in. Open shells are unrestricted. Several fillings of the centre's open shell were tried where its levels lie close. ", "water": "With outer waters, a water molecule's chemical potential is the step from (H₂O)₁₂ to (H₂O)₁₃, by the means of about 16 searches of each. Without them, it's that of one molecule in the continuum, at 55.34 mol/L.", "properties": "Charges, spins and Wiberg's bond orders are of ωB97M-V's orbitals in SMD, in intrinsic atomic orbitals that are built on the free atoms' Hartree–Fock orbitals. The frontier levels are that calculation's too, where the lowest empty one is often a diffuse state, and the dipole is about the centre of mass.", "tests": "Of 464 species that were searched again with twice the starts, 13 came out over 14 kJ/mol lower with outer waters, which is 2.5 powers of ten in a constant, and 13 as much higher. The largest fall was 25 kJ/mol. Of 925 searches of outer waters on ions that had several, 1 ended over 25 kJ/mol above their middle one, or the lower of two. Such a stray is left out, but wouldn't be noticed in a complex with a ligand, which nearly always has only one. In 189 reactions with no outer waters, ωB97M-V/def2-QZVPPD was 2.9 kJ/mol from the main method on average (4.2% of their free energies' mean size). In 189 reactions with no outer waters, ωB97M-V by Psi4 was 0.9 kJ/mol from the main method on average (1.3% of their free energies' mean size).", "runs": "The runs below include those on rival forms, whose warnings needn't apply to the forms that are used."}, "results": [{"model": "with 12 outer waters", "equation": "[RuO(H₂O)₅]²⁺ + HF ⇌ [RuF(OH)(H₂O)₄]²⁺ + H₂O", "known_error": "We found too few measured constants of this sort to check it. As a rough guide, this is the check of our binding constants. Against 553 binding constants that were measured, or follow from measured constants, ωB97M-V's values with 12 outer waters were 2.5 powers of ten off on average (50% of their mean size), with a mean error of +1.8.", "scatter": "Independent searches of one solute's outer waters scatter by about 6 kJ/mol, which here is a standard deviation of about 1.3 in the value.", "log₁₀ K of exchange": {"ωB97M-V": -1.2, "PBE0-D3(BJ)": -1.3, "r²SCAN-D4": 0.1}, "agreement": "The 3 methods differ in sign, and span 1.4, or 117% of ωB97M-V's value. They share the structures and the model of the water, whose errors aren't in that spread."}, {"model": "with no outer waters", "equation": "[RuO(H₂O)₅]²⁺ + HF ⇌ [RuF(OH)(H₂O)₄]²⁺ + H₂O", "known_error": "We found too few measured constants of this sort to check it. As a rough guide, this is the check of our binding constants. Against 553 binding constants that were measured, or follow from measured constants, ωB97M-V's values with no outer waters were 9.3 powers of ten off on average (185% of their mean size), with a mean error of +9.3.", "log₁₀ K of exchange": {"ωB97M-V": -2.4, "PBE0-D3(BJ)": -1.7, "r²SCAN-D4": 0.7, "LC-ωPBE-D3(BJ)": -0.9}, "agreement": "The 4 methods differ in sign, and span 3.1, or 129% of ωB97M-V's value. They share the structures and the model of the water, whose errors aren't in that spread.", "in_another_continuum": {"ωB97M-V in C-PCM": -6.8}}], "free_energy's_parts_kJ_per_mol": {"ωB97M-V energy in a vacuum": 45.5, "ωB97M-V SMD solvation": -50.4, "B3LYP-D4 nuclear motion, with spin and symmetry": 18.9, "total with no outer waters": 14.0, "ωB97M-V change to the model with outer waters": -7.3, "total with 12 outer waters": 6.7}, "species": [{"species": "[RuO(H₂O)₅]²⁺", "spin": "triplet", "spins_tried": ["triplet", "singlet"], "ωB97M-V_⟨S²⟩": 2.01, "coordination_number": 6, "shape": "octahedral", "opposite_each_other": ["H₂O and H₂O", "H₂O and H₂O", "H₂O and O"], "bonds_to_the_centre": [{"donor": "O", "B3LYP-D4_lengths_Å": [1.739], "ωB97M-V_bond_orders": [1.69]}, {"donor": "H₂O", "B3LYP-D4_lengths_Å": [2.076, 2.076, 2.078, 2.091, 2.196], "ωB97M-V_bond_orders": [0.34, 0.34, 0.34, 0.34, 0.2]}], "ωB97M-V_charges_e": {"Ru": 1.47, "O": -0.54, "H₂O, on average": 0.21}, "ωB97M-V_spin_on_the_centre": 1.12, "most_positive_proton": {"on": "O", "ωB97M-V_charge_e": 0.452, "B3LYP-D4_bond_length_Å": 0.975}, "ωB97M-V_levels_eV": {"highest filled": -9.931, "lowest empty": -0.83}, "ωB97M-V_dipole_D": 15.34, "ωB97M-V_SMD_solvation_energy_kJ_per_mol": -1058.1, "B3LYP-D4_zero_point_energy_kJ_per_mol": 345.3, "symmetry_number": 4, "searched": {"relaxations by the learned potential": 660, "constitutions ranked by DFT": 24, "forms that DFT began to relax": 22}, "other_forms": [{"form": "[Ru(OH)₂(H₂O)₄]²⁺", "spin": "singlet", "shape": "octahedral", "donors": {"H₂O": 4, "OH": 2}, "free_energy_above_it_with_no_outer_waters_kJ_per_mol": {"ωB97M-V": 20.2, "PBE0-D3(BJ)": 24.0, "r²SCAN-D4": 16.7, "LC-ωPBE-D3(BJ)": 29.3}}], "its_clusters_with_outer_waters": [{"hydrogen_bonds_given_to_the_outer_waters": 10, "hydrogen_bonds_taken_from_them": 1, "ωB97M-V_charge_on_them_e": 0.78, "B3LYP-D4_bonds_to_the_centre_Å": {"O": [1.746], "H₂O": [2.077, 2.08, 2.082, 2.084, 2.206]}, "ωB97M-V_chemical_potential_less_that_with_no_outer_waters_kJ_per_mol": -70.3}, {"hydrogen_bonds_given_to_the_outer_waters": 10, "hydrogen_bonds_taken_from_them": 2, "ωB97M-V_charge_on_them_e": 0.77, "B3LYP-D4_bonds_to_the_centre_Å": {"O": [1.747], "H₂O": [2.081, 2.082, 2.084, 2.084, 2.198]}, "ωB97M-V_chemical_potential_less_that_with_no_outer_waters_kJ_per_mol": -72.7}, {"hydrogen_bonds_given_to_the_outer_waters": 10, "hydrogen_bonds_taken_from_them": 1, "ωB97M-V_charge_on_them_e": 0.75, "B3LYP-D4_bonds_to_the_centre_Å": {"O": [1.746], "H₂O": [2.072, 2.078, 2.081, 2.096, 2.2]}, "ωB97M-V_chemical_potential_less_that_with_no_outer_waters_kJ_per_mol": -65.3}]}, {"species": "HF", "spin": "singlet", "most_positive_proton": {"on": "F", "ωB97M-V_charge_e": 0.511, "B3LYP-D4_bond_length_Å": 0.936}, "ωB97M-V_most_negative_donor's_charge_e": -0.51, "ωB97M-V_levels_eV": {"highest filled": -14.327, "lowest empty": 2.126}, "ωB97M-V_dipole_D": 2.17, "ωB97M-V_SMD_solvation_energy_kJ_per_mol": -17.9, "B3LYP-D4_zero_point_energy_kJ_per_mol": 23.4, "symmetry_number": 1, "searched": {"relaxations by the learned potential": 88, "constitutions ranked by DFT": 1, "forms that DFT began to relax": 1}, "its_clusters_with_outer_waters": [{"hydrogen_bonds_given_to_the_outer_waters": 1, "hydrogen_bonds_taken_from_them": 2, "ωB97M-V_charge_on_them_e": 0.17, "ωB97M-V_chemical_potential_less_that_with_no_outer_waters_kJ_per_mol": -12.1}, {"hydrogen_bonds_given_to_the_outer_waters": 1, "hydrogen_bonds_taken_from_them": 1, "ωB97M-V_charge_on_them_e": 0.16, "ωB97M-V_chemical_potential_less_that_with_no_outer_waters_kJ_per_mol": -9.1}, {"hydrogen_bonds_given_to_the_outer_waters": 1, "hydrogen_bonds_taken_from_them": 2, "ωB97M-V_charge_on_them_e": 0.17, "ωB97M-V_chemical_potential_less_that_with_no_outer_waters_kJ_per_mol": -8.6}]}, {"species": "[RuF(OH)(H₂O)₄]²⁺", "spin": "triplet", "spins_tried": ["triplet", "singlet"], "ωB97M-V_⟨S²⟩": 2.008, "coordination_number": 6, "shape": "octahedral", "opposite_each_other": ["F and OH", "H₂O and H₂O", "H₂O and H₂O"], "bonds_to_the_centre": [{"donor": "F", "B3LYP-D4_lengths_Å": [1.903], "ωB97M-V_bond_orders": [0.57]}, {"donor": "OH", "B3LYP-D4_lengths_Å": [1.858], "ωB97M-V_bond_orders": [0.94]}, {"donor": "H₂O", "B3LYP-D4_lengths_Å": [2.034, 2.034, 2.052, 2.053], "ωB97M-V_bond_orders": [0.4, 0.4, 0.38, 0.38]}], "ωB97M-V_charges_e": {"Ru": 1.76, "F": -0.58, "H₂O, on average": 0.28, "OH": -0.29}, "ωB97M-V_spin_on_the_centre": 1.56, "most_positive_proton": {"on": "O", "ωB97M-V_charge_e": 0.463, "B3LYP-D4_bond_length_Å": 0.976}, "ωB97M-V_levels_eV": {"highest filled": -11.179, "lowest empty": -2.387}, "ωB97M-V_dipole_D": 10.32, "ωB97M-V_SMD_solvation_energy_kJ_per_mol": -1095.6, "B3LYP-D4_zero_point_energy_kJ_per_mol": 319.7, "symmetry_number": 4, "searched": {"relaxations by the learned potential": 264, "constitutions ranked by DFT": 19, "forms that DFT began to relax": 12}, "other_forms": [{"form": "[RuF(OH)(H₂O)₄]²⁺", "spin": "singlet", "shape": "octahedral", "donors": {"F": 1, "H₂O": 4, "OH": 1}, "free_energy_above_it_with_no_outer_waters_kJ_per_mol": {"ωB97M-V": 29.7, "PBE0-D3(BJ)": 42.9, "r²SCAN-D4": 46.1, "LC-ωPBE-D3(BJ)": 44.4}}], "B3LYP-D4_harmonic_wavenumbers_cm⁻¹": "132 162 179 190 204 214 225 236 244 248 270 309 311 329 438 446 451 455 562 572 609 633 667 677 830 833 954 981 1023 1613 1651 1672 1705 3671 3678 3682 3687 3699 3748 3751 3754 3759", "B3LYP-D4_atoms_Å": "Ru 0.000 0.000 0.000; F -1.611 0.252 -0.980; O -0.058 -1.987 -0.433; O -0.002 1.997 0.389; O 1.574 -0.246 0.956; O -1.170 -0.321 1.656; O 1.003 0.352 -1.755; H 1.551 1.159 -1.771; H -0.176 -2.598 0.319; H 0.758 2.510 0.053; H 0.667 -2.337 -0.984; H -1.120 -1.217 2.040; H -1.039 0.305 2.394; H -0.147 2.267 1.316; H 1.572 -0.377 -2.067; H 1.980 0.534 1.380", "its_clusters_with_outer_waters": [{"hydrogen_bonds_given_to_the_outer_waters": 9, "hydrogen_bonds_taken_from_them": 1, "ωB97M-V_charge_on_them_e": 0.75, "B3LYP-D4_bonds_to_the_centre_Å": {"F": [1.919], "OH": [1.862], "H₂O": [2.03, 2.044, 2.046, 2.056]}, "ωB97M-V_chemical_potential_less_that_with_no_outer_waters_kJ_per_mol": -95.7}], "the_first_cluster's_B3LYP-D4_atoms_Å": "Ru 0.000 0.000 0.000; F -0.782 0.541 -1.667; O 0.136 -1.905 -0.730; O -0.199 1.934 0.670; O 0.793 -0.477 1.616; O -1.858 -0.418 0.704; O 1.864 0.392 -0.747; H 2.293 1.145 -0.245; H -0.396 -2.532 -0.159; H 0.698 2.333 0.845; H 1.096 -2.199 -0.768; H -1.926 -1.394 0.946; H -2.090 0.165 1.487; H -0.748 1.948 1.502; H 2.436 -0.425 -0.721; H 0.270 -0.440 2.470; O 2.284 -2.731 2.032; H 3.022 -2.577 2.667; H 1.846 -1.856 1.908; O -1.551 -2.982 1.003; H -2.241 -3.666 0.813; H -1.114 -3.219 1.857; O -3.921 2.830 3.661; H -4.531 2.357 4.249; H -3.606 3.580 4.190; O 4.379 -2.445 3.810; H 4.140 -1.977 4.626; H 5.128 -1.942 3.453; O -1.891 1.332 2.650; H -2.626 1.853 3.061; H -1.496 0.764 3.342; O 3.175 4.731 -0.650; H 3.162 5.543 -0.119; H 4.083 4.675 -0.988; O 4.334 -3.513 -2.363; H 5.285 -3.393 -2.205; H 4.202 -4.474 -2.324; O 2.746 -2.127 -0.641; H 3.341 -2.650 -1.234; H 2.840 -2.479 0.273; O -0.450 -0.675 3.967; H -0.419 -1.661 3.895; H 0.158 -0.449 4.688; O 2.396 2.532 0.702; H 2.718 3.353 0.242; H 2.914 2.452 1.519; O -3.486 -4.794 0.372; H -3.145 -5.680 0.174; H -4.141 -4.937 1.074; O -0.106 -3.316 3.298; H 0.812 -3.272 2.931; H -0.135 -4.096 3.873"}], "run_times": ["a search by a learned potential (OrbMol-v2, with a cheap continuum), with single points by B3LYP-D4 in C-PCM water in PySCF, 5 runs (2 to 20 atoms): 18 to 328 s each on 8 vCPUs (AMD EPYC, Intel Xeon).", "relaxation of the likeliest forms by B3LYP-D4 in C-PCM water, in PySCF, 7 runs (16 to 19 atoms): 106 to 1,141 s each on 8 vCPUs (AMD EPYC, Intel Xeon).", "a search by a learned potential (OrbMol-v2, with a cheap continuum), with single points and forces by B3LYP-D4 in C-PCM water in PySCF, 4 runs (17 to 20 atoms): 139 to 390 s each on 8 vCPUs (AMD EPYC, Intel Xeon).", "relaxation of the likeliest forms by B3LYP-D4 in C-PCM water, in PySCF, 2 runs (2 to 3 atoms): 16 to 17 s each on 4 vCPUs (AMD EPYC).", "vibrations by B3LYP-D4 in C-PCM water, in PySCF, 2 runs (2 to 3 atoms): 5 s each on 4 vCPUs (AMD EPYC).", "def2-TZVPD single points in PySCF, in four functionals in SMD water, and in ωB97M-V also in C-PCM and a vacuum, 16 runs (2 to 19 atoms): 9 to 746 s each on 4 vCPUs (AMD EPYC, Intel Xeon).", "vibrations by B3LYP-D4 in C-PCM water, in PySCF, 4 runs (16 to 17 atoms): 208 to 300 s each on 16 vCPUs (AMD EPYC, Intel Xeon).", "a search of outer waters by a learned potential (OrbMol-v2, with a cheap continuum), 7 runs (38 to 53 atoms): 374 to 1,242 s each on 32 vCPUs (AMD EPYC, Intel Xeon).", "relaxation with outer waters by B3LYP-D4 in C-PCM water, in PySCF, 7 runs (38 to 53 atoms): 313 to 1,112 s each on 16 vCPUs (AMD EPYC, Intel Xeon).", "vibrations with outer waters by B3LYP-D4 in C-PCM water, in PySCF, 15 runs (38 to 53 atoms): 856 to 3,653 s each on 32 vCPUs (AMD EPYC, Intel Xeon).", "def2-TZVPD single points in PySCF, in three functionals in SMD water, 4 runs (52 to 53 atoms): 1,606 to 2,001 s each on 16 vCPUs (AMD EPYC).", "def2-TZVPD single points in PySCF, in three functionals in SMD water, 3 runs (38 atoms): 551 to 857 s each on 8 vCPUs (AMD EPYC, Intel Xeon)."]}